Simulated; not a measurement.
{"formula": "CsGeI3", "space_group": "R3m", "property": "band gap", "method": {"name": "HSE06, without phonons or spin–orbit coupling, but for the values that name the coupling", "program": "dft", "known_error": "In our tests on 31 oxides and halides of Zn, Cd, Ga, In, Ge, Sn or Sb, HSE06's gap was nearly always narrower than the measured one, by 0.55 eV on average."}, "notes": ["The change that spin–orbit coupling makes to the gap is from HSE06 made self-consistent with it.", "If this is a halide perovskite, its gap with the coupling is far too narrow: in our tests by 0.5 eV with germanium, and in static cubic cells by 1.1 to 2.1 with tin and 1.5 with lead.", "Coordinates of k are in the reciprocal axes of the conventional cell."], "values": {"band_gap_eV": 1.09, "gap_type": "direct", "valence_top_at": "zone-boundary point k = (0, 0, 1.5)", "conduction_bottom_at": "zone-boundary point k = (0, 0, 1.5)", "least_direct_gap_eV": 1.09, "band_gap_with_spin_orbit_eV": 0.98, "least_direct_gap_with_spin_orbit_eV": 0.98}, "measured": ["The measured band gap is 1.61 eV, at room temperature, from the absorption edge, on a powder, taken here to be of the form with space group R3m (Morana et al., Chemistry of Materials, 2026).", "A measured gap includes the effects of vibrations and of spin–orbit coupling, which usually narrow it, and an optical one is lower again by the exciton's binding. Where the gap is indirect, a value that isn't said to be direct or indirect may be the lowest direct gap.", "Measured: band gap 1.6 eV.", "Measured: band gap 1.74 eV (300 K, band-edge photoluminescence peak).", "Measured: band gap 1.63 eV."], "structure": {"cell": {"a": 8.323, "c": 10.508}, "sites": [["Cs", "3a", 0, 0, 0], ["Ge", "3a", 0, 0, 0.4681], ["I", "9b", 0.1657, 0.8343, 0.3367]], "relaxed_in": "r²SCAN+rVV10", "starting_structure": "a measured one from the Crystallography Open Database"}, "ground_state": {"method": "r²SCAN+rVV10", "program": "dft", "energy_above_hull_meV_per_atom": 0, "band_gap_eV": 0.83, "band_gap_with_spin_orbit_eV": 0.73, "magnetic_order": "none"}, "run_times": {"this_property": ["HSE06 single point with band energies, 2 runs (5 atoms, bands at 1 k-point): 18 s (80 k-points) and 28 s (3×3×3 k-mesh) on 16 vCPUs.", "HSE06+SOC single point with band energies (5 atoms, 3×3×3 k-mesh, bands at 1 k-point): 1.7 min on 16 vCPUs (AMD EPYC).", "Together these used 39 vCPU-minutes."]}}